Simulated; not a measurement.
{"formula": "Li2PbTa2O7", "space_group": "I4/mmm", "property": "relaxed structure and formation energy", "method": {"name": "r²SCAN", "program": "dft", "known_error": "On oxides and halides in our tests, it missed measured formation enthalpies by 0.07 eV per atom and volumes by 1% on average. Its competing phases and elements may have used any of our builds. Put on one zero, their energies agreed within 0.13 meV per atom in nine of ten, but about one magnetic run in fifty ended in another state."}, "notes": ["A learned potential took the relaxation's first steps, and DFT finished it. No distortion of lower symmetry was looked for, except any that an order of spins or orbitals brings, so the crystal may be unstable against one.", "The values with spin–orbit coupling rest on a further run, with no atom moved. All the others leave it out. In our tests on four compounds of Pb, formation energies lay 0.12 eV per atom below measured enthalpies on average without the coupling, and 0.03 below with it.", "The hull is built from a list of measured and predicted phases of these elements, in the same method. Most of those were relaxed by a learned potential and then loosely by DFT, which in a few left the potential's cell as it was.", "In our tests the cohesive energies of 22 transition metals missed by 0.4 eV per atom on average, and a compound carries its elements' errors in proportion.", "Without spin–orbit coupling, which lowers free atoms of Tl, Pb, Bi and Po, the cohesive energy is too high.", "A label such as O1 counts that element's sites, in the structure's order.", "The formation energy is relative to bcc Li, fcc Pb, bcc Ta and O₂ molecules.", "Our list of phases has no other structure of this formula, so none was compared.", "The gap in r²SCAN is typically 20 to 30% too narrow, by our tests."], "structure": {"cell": {"a": 3.962, "c": 18.166}, "sites": [["Li", "4d", 0, 0.5, 0.25], ["Pb", "2a", 0, 0, 0], ["Ta", "4e", 0, 0, 0.3831], ["O", "2b", 0, 0, 0.5], ["O", "4e", 0, 0, 0.2804], ["O", "8g", 0, 0.5, 0.1079]], "relaxed_in": "r²SCAN", "before_relaxation": {"source": "a calculated one, made by putting other elements into a structure from the Materials Project or the Crystallography Open Database and relaxing it with the learned potential PET-OMat", "space_group": "I4/mmm", "cell": {"a": 3.985, "c": 18.59}, "sites": [["Li", "4d", 0, 0.5, 0.25], ["Pb", "2a", 0, 0, 0], ["Ta", "4e", 0, 0, 0.3843], ["O", "2b", 0, 0, 0.5], ["O", "4e", 0, 0, 0.2826], ["O", "8g", 0, 0.5, 0.1071]]}}, "values": {"formation_energy_eV_per_atom": -2.65, "energy_above_hull_meV_per_atom": 25, "cohesive_energy_eV_per_atom": 6.13, "band_gap_eV": 2.68, "gap_is_direct": false, "least_direct_gap_eV": 3.35, "density_g_per_cm3": 8.09, "volume_Å3_per_atom": 11.88, "magnetic_order": "none", "formation_energy_with_spin_orbit_eV_per_atom": -2.618, "band_gap_with_spin_orbit_eV": 2.65, "least_direct_gap_with_spin_orbit_eV": 3.3, "dimensions_of_bonding": 3, "is_polar": false, "nearest_neighbours_Å": {"Ta–O": 1.87, "Li–O": 2.06, "Pb–O": 2.79}, "neighbours": {"Li": "6 O (4 at 2.06 and 2 at 2.58 Å)", "Pb": "12 O (8 at 2.79 and 4 at 2.80 Å) [PbO₁₂ cuboctahedron]", "Ta": "6 O (1 at 1.87, 4 at 1.99 and 1 at 2.12 Å) [TaO₆ octahedron, uneven bonds, angles 85 to 95°]", "O1": "2 Ta at 2.12 Å (180° apart) and 4 Pb at 2.80 Å", "O2": "1 Ta at 1.87 Å and 4 Li at 2.06 Å", "O3": "2 Ta at 1.99 Å (171° apart), 1 Li at 2.58 Å and 2 Pb at 2.79 Å"}, "shortest_distances_of_other_pairs_Å": {"Li–Li": 2.8, "Li–Ta": 3.13, "Pb–Ta": 3.51, "Pb–Pb": 3.96, "Ta–Ta": 3.96}, "lowest_mixture_of_other_formulas": [{"formula": "LiTaO3", "space_group": "R3c", "share_of_atoms": 0.387, "formation_energy_eV_per_atom": -2.946, "structure_is_from": "the Materials Project"}, {"formula": "Pb14Ta10O39", "space_group": "Amm2", "share_of_atoms": 0.375, "formation_energy_eV_per_atom": -2.374, "structure_is_by_analogy": true}, {"formula": "Li3TaO4", "space_group": "C2/c", "share_of_atoms": 0.238, "formation_energy_eV_per_atom": -2.71, "structure_is_from": "the Materials Project"}], "energy_above_that_mixture_meV_per_atom": 25}, "notes_on_the_results": {"notes": ["Through its 6 O, Li shares edges with 4 Li and 4 Ta, and corners with 4 Li (Li–O–Li 149°) and 4 Pb. Through its 12 O, Pb shares faces with 4 Pb and 8 Ta, and corners with 8 Li and 4 Pb. Through its 6 O, Ta shares faces with 4 Pb, edges with 4 Li, and corners with 5 Ta (Ta–O–Ta 171 to 180°).", "No moments survive from a start with parallel spins.", "The band gap is indirect, from the zone-boundary point k = (0.5, 0, 0.5) to Γ. The least direct gap lies at Γ. Here k is in the reciprocal axes of the conventional cell."]}, "run_times": {"relaxation_and_ground_state": ["The learned potential PET-MAD, first guess at the structure, which DFT may not use (12 atoms): 13 s on 4 vCPUs (AMD EPYC).", "r²SCAN single point, 3 runs (12 atoms): from 5 s (64 k-points, spin-polarised) to 11 s (256 k-points) on 4 vCPUs, summing to 24 s.", "r²SCAN relaxation (12 atoms, 64 k-points, 6 steps): 8 s on 4 vCPUs (Intel Xeon 6975P-C).", "r²SCAN single point with band energies, 2 runs (12 atoms, 64 k-points): 4 s (bands at 8 k-points) and 6 s (bands at 60 k-points) on 4 vCPUs.", "r²SCAN+SOC single point with band energies (12 atoms, 75 k-points, bands at 8 k-points): 6 s on 16 vCPUs (AMD EPYC).", "Together these used 5.3 vCPU-minutes."]}}